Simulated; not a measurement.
{"formula": "NaBeAs", "space_group": "P6_3/mmc", "property": "dielectric response", "method": {"name": "r²SCAN perturbation theory, at 0 K", "program": "our DFT code", "known_error": "In our tests against measurements, in r²SCAN, electronic permittivities of main-group and closed-shell compounds were typically 4% too high (65 crystals), and static ones under 20 were 4% off (85, mostly measured at room temperature)."}, "notes": ["The indices and the reflectance, at normal incidence, hold well below the gap and above the vibrations, and the polarisability is by Clausius and Mossotti's relation. A single permittivity is a mean over directions, and the single index and the reflectance follow from the mean electronic permittivity. The principal indices are listed lowest first, and the birefringence is their spread.", "Tensors have x along a and y in the plane of a and b, and a Born tensor is that of the atom at its site's listed position, with a row for each direction of the field.", "The listed frequencies are harmonic, at Γ and transverse, with each degenerate set given once. Stability away from Γ wasn't calculated.", "The remaining notes are on the crystal's structure and ground state.", "The gap in r²SCAN is typically 20 to 30% too narrow, by our tests."], "caution": "Some of these results are doubtful; see the notes after them.", "values": {"static_permittivity": 10.9, "electronic_permittivity": 7.08, "ionic_permittivity": 3.85, "refractive_index": 2.66, "principal_refractive_indices": [2.372, 2.795, 2.795], "birefringence": 0.424, "reflectance_below_the_gap": 0.206, "electronic_polarisability_Å3_per_formula_unit": 8.95, "static_permittivity_tensor": [[11.8, 0, 0], [0, 11.8, 0], [0, 0, 9.23]], "electronic_permittivity_tensor": [[7.81, 0, 0], [0, 7.81, 0], [0, 0, 5.62]], "born_charges_e": [{"site": "Na", "mean": 1.13, "tensor": [[1.0, 0, 0], [0, 1.0, 0], [0, 0, 1.4]]}, {"site": "Be", "mean": 1.19, "tensor": [[1.73, 0, 0], [0, 1.73, 0], [0, 0, 0.12]]}, {"site": "As", "mean": -2.32, "tensor": [[-2.72, 0, 0], [0, -2.72, 0], [0, 0, -1.52]]}], "infrared_active_frequencies_cm-1": [139, 169, 314, 582], "permittivity_that_each_adds": [1.94, 1.2, 0.0, 0.71], "other_optical_frequencies_cm-1": [68, 105, 123, 214, 314, 582], "highest_polar_longitudinal_frequency_cm-1": 621}, "structure": {"cell": {"a": 3.814, "c": 8.888}, "sites": [["Na", "2a", 0, 0, 0], ["Be", "2c", "1/3", "2/3", 0.25], ["As", "2d", "1/3", "2/3", 0.75]], "relaxed_in": "r²SCAN", "starting_structure": "a measured one from the Crystallography Open Database"}, "ground_state": {"method": "r²SCAN", "program": "our DFT code", "energy_above_hull_meV_per_atom": 0, "magnetic_order": "none"}, "notes_on_the_results": {"notes": ["The k-mesh may be coarse for the vibrations. It wasn't refined further, since a small error in their forces would change the static permittivity by under 4%.", "Of the 3.85 that the ions add to the mean permittivity, 1.94 comes from the vibration at 139 cm⁻¹ (kinetic energy 78% Na and 20% As), 1.20 from that at 169 cm⁻¹ (73% Na and 26% As) and 0.71 from that at 582 cm⁻¹ (90% Be). The polar vibrations' mean frequency, weighted by what each adds and taken over inverse squares, is 163 cm⁻¹.", "The lowest optical vibration's kinetic energy is 90% As and 10% Be, and the highest one's 90% Be and 10% As.", "The structure's symmetry forbids piezoelectricity.", "The remaining notes are on the crystal's structure and ground state.", "An estimate puts this formula's other structure higher. It rests on a stored DFT result in VASP's r²SCAN, shifted by a fit to the scale of our DFT code's r²SCAN. Only the shift depends on a structure that a learned potential relaxed."]}, "run_times": {"this_property": ["Our DFT code, r²SCAN DFPT Γ-point phonons, permittivity and Born charges with their ground state (6 atoms, 147 k-points, further k-points of its own for the field's response): 37 s on 4 vCPUs (AMD EPYC)."]}}